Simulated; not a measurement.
{"formula": "Mg4AgZn", "space_group": "I422", "property": "shifts of the vibrations at Γ with pressure", "method": {"name": "harmonic modes at Γ, from force constants by perturbation theory in r²SCAN, in cells with 2% less and more volume, with the shape and atoms relaxed", "program": "The DFT code, with our own scripts for the modes and their slopes", "known_error": "In our only test on a metal, Sb, the slope was nearly twice the measured one, while in 14 insulators without moments, half of 62 measured slopes, all under 10 cm⁻¹ per GPa, were met within 0.4."}, "notes": ["A Grüneisen parameter is −d ln ν/d ln V, and a slope is that times the frequency over the bulk modulus, both at zero pressure and 0 K.", "In our tests, two codes' Grüneisen parameters differed by up to 0.15 for lines above 170 cm⁻¹, and mostly by up to 0.4 for those from 90 to 150, and none under 90 was compared. For a line near 90 cm⁻¹ that pressure softens fast, they were −5.9 and −4.4.", "In our tests on 20 non-magnetic metals in r²SCAN, 1.5 times the k-points along each axis changed the highest line's Grüneisen parameter by 3% or less in 18, and by 10 and 14% in the other two.", "The k-points can move a metal's low modes far: in our tests a denser mesh raised one by half in one metal, and made a large imaginary one real in another."], "caution": "Some of these results are doubtful; see the notes after them.", "structure": {"cell": {"a": 6.698, "c": 5.32}, "sites": [["Mg", "8j", 0.1623, 0.6623, 0.25], ["Ag", "2a", 0, 0, 0], ["Zn", "2b", 0, 0, 0.5]], "relaxed_in": "r²SCAN", "starting_structure": "a calculated one from the Alexandria database"}, "values": {"highest_mode_slope_cm-1_per_GPa": 8.1, "highest_mode_gruneisen_parameter": 1.76, "least_gruneisen_parameter_of_modes_from_50_cm-1": 1.2, "modes": [{"frequency_cm-1": 104, "symmetry": "E", "allowed_in": "Raman and infrared", "gruneisen_parameter": 1.2, "slope_cm-1_per_GPa": 2.3, "kinetic_energy_and_motion": "Ag 46%, Mg 43%"}, {"frequency_cm-1": 114, "symmetry": "E", "allowed_in": "Raman and infrared", "gruneisen_parameter": 1.3, "slope_cm-1_per_GPa": 2.7, "kinetic_energy_and_motion": "Zn 51%, Mg 44%"}, {"frequency_cm-1": 139, "symmetry": "A2", "allowed_in": "infrared", "gruneisen_parameter": 1.6, "slope_cm-1_per_GPa": 4.2, "kinetic_energy_and_motion": "Mg 51%, Ag 47%"}, {"frequency_cm-1": 156, "symmetry": "A2", "allowed_in": "infrared", "gruneisen_parameter": 1.7, "slope_cm-1_per_GPa": 5.0, "kinetic_energy_and_motion": "Mg 52%, Zn 48%"}, {"frequency_cm-1": 168, "symmetry": "B1", "allowed_in": "Raman", "gruneisen_parameter": 2.0, "slope_cm-1_per_GPa": 6.2, "kinetic_energy_and_motion": "Mg 100%"}, {"frequency_cm-1": 210, "symmetry": "B1", "allowed_in": "Raman", "gruneisen_parameter": 1.79, "slope_cm-1_per_GPa": 7.0, "kinetic_energy_and_motion": "Mg 100%"}, {"frequency_cm-1": 211, "symmetry": "A1", "allowed_in": "Raman", "gruneisen_parameter": 1.94, "slope_cm-1_per_GPa": 7.6, "kinetic_energy_and_motion": "Mg 100%"}, {"frequency_cm-1": 212, "symmetry": "B2", "allowed_in": "Raman", "gruneisen_parameter": 2.0, "slope_cm-1_per_GPa": 7.9, "kinetic_energy_and_motion": "Mg 100%"}, {"frequency_cm-1": 228, "symmetry": "E", "allowed_in": "Raman and infrared", "gruneisen_parameter": 1.26, "slope_cm-1_per_GPa": 5.3, "kinetic_energy_and_motion": "Mg 95%"}, {"frequency_cm-1": 239, "symmetry": "E", "allowed_in": "Raman and infrared", "gruneisen_parameter": 1.81, "slope_cm-1_per_GPa": 8.0, "kinetic_energy_and_motion": "Mg 82%"}, {"frequency_cm-1": 248, "symmetry": "A2", "allowed_in": "infrared", "gruneisen_parameter": 1.76, "slope_cm-1_per_GPa": 8.1, "kinetic_energy_and_motion": "Mg 62%, Zn 25%"}], "bulk_modulus_GPa": 54, "percent_change_of_axes_for_1_percent_of_volume": {"a": 0.35, "c": 0.3}}, "ground_state": {"method": "r²SCAN", "program": "dft", "energy_above_hull_meV_per_atom": 22, "magnetic_order": "none"}, "notes_on_the_results": {"notes": ["If it's really a metal, free electrons largely hide the infrared lines.", "A separate calculation of its harmonic spectrum, by frozen waves, found no imaginary mode at its own wavevectors."]}, "run_times": {"this_property": ["r²SCAN relaxation in a fixed cell, 7 runs (6 atoms, 720 k-points): from 8 s to 12 s (both of those: 1 step) on 16 vCPUs (Intel Xeon), summing to 71 s.", "r²SCAN DFPT Γ-point phonons with their ground state, 3 runs (6 atoms, 720 k-points): 5.8 to 8.1 min each on 16 vCPUs (Intel Xeon), summing to 20 min.", "Together these used 5.7 vCPU-hours."]}}